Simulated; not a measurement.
{"formula": "Sc2Cu2Ag", "space_group": "P4/mbm", "property": "optical response and colour of a metal", "method": {"name": "r²SCAN", "program": "dft", "known_error": "In our tests on 21 metals, its reflectance near 633 nm missed the measured one by 4 percentage points in the median, but by 19 to 28 in copper, TiN and AuAl₂, and in an earlier test by 38 in VN."}, "notes": ["The spectrum is that of independent particles, without local fields or spin–orbit coupling. The free electrons' damping isn't calculated, but taken as 0.1 eV. The transitions between bands are smeared by 0.1 eV, and their lifetimes, which would smooth peaks and dips, are left out.", "A reflectance is a flat surface's at normal incidence, and the colour is that of its mirror reflection in daylight. They and ε are means over polarisations. The film is free-standing and has that mean ε, and the sunlight is AM1.5G. The sphere is far smaller than the wavelength, and a value for a range is a mean over photon energy. The dip is the lowest clear local minimum from 390 to 750 nm, and its place is only rough.", "r²SCAN puts the filled d bands of Cu and Ag too high, so any transitions from them begin too low, in a true metal by some tenths of an eV.", "The lowest plasmon is taken as the first energy at which ε₁ rises through zero with an ε₂ under 2, or under 5 if that zero is sharp. The strongest peak of energy loss can lie far higher. Over 8 eV ε₁ often grazes zero, so the plasmon can be many eV wide, and another zero could have counted. Its energy hasn't been tested against measurement."], "structure": {"cell": {"a": 7.139, "c": 3.371}, "sites": [["Sc", "4g", 0.1715, 0.6715, 0], ["Cu", "4h", 0.3763, 0.8763, 0.5], ["Ag", "2b", 0, 0, 0.5]], "relaxed_in": "r²SCAN", "starting_structure": "a calculated one from the Alexandria database"}, "values": {"unscreened_plasma_energy_of_free_electrons_eV": 3.66, "least_unscreened_plasma_energy_over_polarisations_eV": 3.28, "polarisation_of_plasmon_and_onset": "along c", "lowest_plasmon_eV": 11.59, "interband_onset_eV": null, "reflectance_percent": {"450 nm": 51, "550 nm": 41, "633 nm": 57, "650 nm": 60}, "permittivity_at_633_nm": {"ε1": -5.7, "ε2": 9.1}, "dip_in_reflectance": {"wavelength_nm": 550, "reflectance_percent": 41}, "interband_ε2": {"0.5 eV": 113, "0.75 eV": 44, "1 eV": 26, "1.25 eV": 24, "1.5 eV": 19, "2 eV": 8.5, "3 eV": 8.4, "5 eV": 5.9}, "plasmonic_quality_−ε1/ε2_at_633_nm": 0.62, "colour_CIELAB": {"L*": 73, "a*": 8, "b*": -4, "C*": 9}, "sunlight_absorbed_by_an_opaque_piece_percent": 38, "daylight_through_a_10_nm_film_percent": 41, "width_of_hyperbolic_range_eV": 0.0, "absorption_of_a_small_sphere_in_water_um2_per_um3": {"400 to 700 nm": 25, "700 to 1350 nm": 5.7}, "mean_interband_ε2_from_800_to_2500_nm": 38}, "ground_state": {"method": "r²SCAN", "program": "dft", "energy_above_hull_meV_per_atom": 32, "magnetic_order": "none"}, "notes_on_the_results": {"notes": ["The free electrons' plasma energy is 3.66 eV (3.3 across c and 4.3 along c). The plasmon is given for light polarised along c, where the crystal conducts best. That polarisation's ε₁ first rises through zero at 2.06 eV, but with an ε₂ of 6.3 that is too damped to count as a plasmon. The lowest zero that is sharp, or has little loss, is the plasmon at 11.59 eV.", "Up to 8 eV, the mean ε₂ of the transitions between bands has local peaks of 13 at 2.5 eV and 7.0 at 5.9 eV. For light polarised along c, the ε₂ of the transitions between bands is already over 1 at 0.3 eV, the lowest energy that is looked at, so no onset is given. A clear window, in which it stays under 1 just above the plasmon, is looked for only where the plasmon lies under 5 eV.", "At 633 nm, by axis, ε is −6.8 + 11i across c and −3.4 + 6.1i along c. Depending on the polarisation, it reflects 60% across c and 50% along c, a contrast of 10 points.", "Between 0.5 and 5 eV, a small sphere of it in water absorbs with its most prominent peak at 2.08 eV, where its cross-section for each volume is 25 μm² per μm³ and ε is −4.7 + 8.8i for the polarisation that absorbs most. By 5 eV that cross-section has risen further, to 71. The sphere's plasmon needs ε₁ near −3.5 and a small ε₂.", "From 4.24 eV to 5.84 eV, ε₁ is negative for one polarisation and positive for another, and that is the widest of several such stretches. But to count as hyperbolic it has to be larger in size than ε₂ in both, and no such range is 0.05 eV wide. Within that stretch it comes nearest at 5.23 eV, where ε is 1.4 + 6.1i across c and −1.3 + 5.3i along c."]}, "run_times": {"this_property": ["r²SCAN single point with independent-particle optics (10 atoms, 350 k-points, 175-point k-mesh for the optics, 153 bands, k·p interpolation between the k-points): 82 s on 4 vCPUs (AMD EPYC)."]}}